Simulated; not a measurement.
{"formula": "La2Ni5Zn5", "space_group": "Pmmm", "property": "electric field gradients and quadrupole couplings", "method": {"name": "r²SCAN", "program": "our DFT code", "known_error": "In our tests on 74 crystals, 83 quadrupole couplings of various elements lay typically 10% from the measured ones, and within 25% four times in five, though small ones can be far off."}, "notes": ["The gradients are for atoms at rest. Vzz is the tensor's principal value of largest size. A coupling is the size of eQVzz/h, for the isotope's tabulated quadrupole moment Q (Stone, IAEA, INDC(NDS)-0833, 2021). A site's number counts its element's sites in the structure's order."], "caution": "Some of these results are doubtful; see the notes after them.", "values": {"sites": {"La1": {"Vzz_1e21_V_per_m2": 4.74, "asymmetry": 0.13, "Vzz_axis": "along a", "isotope": "139La", "quadrupole_coupling_size_MHz": 23.6, "highest_NQR_line_MHz": 5.05}, "La2": {"Vzz_1e21_V_per_m2": 8.44, "asymmetry": 0.24, "Vzz_axis": "along a", "isotope": "139La", "quadrupole_coupling_size_MHz": 42.0, "highest_NQR_line_MHz": 8.96}, "Ni1": {"Vzz_1e21_V_per_m2": 2.58, "asymmetry": 0.38, "isotope": "61Ni", "quadrupole_coupling_size_MHz": 10.1, "highest_NQR_line_MHz": 5.17}, "Ni2": {"Vzz_1e21_V_per_m2": 2.25, "asymmetry": 0.29, "isotope": "61Ni", "quadrupole_coupling_size_MHz": 8.8, "highest_NQR_line_MHz": 4.46}, "Zn1": {"Vzz_1e21_V_per_m2": -2.78, "asymmetry": 0.68, "isotope": "67Zn", "quadrupole_coupling_size_MHz": 8.2, "highest_NQR_line_MHz": 2.29}, "Zn2": {"Vzz_1e21_V_per_m2": -5.98, "asymmetry": 0.07, "isotope": "67Zn", "quadrupole_coupling_size_MHz": 17.6, "highest_NQR_line_MHz": 5.29}, "Zn3": {"Vzz_1e21_V_per_m2": -5.11, "asymmetry": 0.52, "isotope": "67Zn", "quadrupole_coupling_size_MHz": 15.1, "highest_NQR_line_MHz": 4.31}}}, "structure": {"cell": {"a": 3.923, "b": 5.261, "c": 9.109}, "sites": [["La", "1a", 0, 0, 0], ["La", "1g", 0, 0.5, 0.5], ["Ni", "1d", 0.5, 0, 0.5], ["Ni", "4v", 0.5, 0.2469, 0.2515], ["Zn", "1f", 0.5, 0.5, 0], ["Zn", "2q", 0, 0, 0.3336], ["Zn", "2r", 0, 0.5, 0.1755]], "relaxed_in": "r²SCAN", "starting_structure": "a calculated one from the Alexandria database"}, "ground_state": {"method": "r²SCAN", "program": "our DFT code", "energy_above_hull_meV_per_atom": 51, "magnetic_order": "none"}, "notes_on_the_results": {"notes": ["The gradient at Ni1 and Ni2 is less sure than the known error says. In our repeats of gradients over 0.3 × 10²¹ V/m² that passed our other checks, our DFT code's and VASP's sizes differed by over a quarter at 17 of 48 sites of Ni and 12 of 44 of Ir, against 4% of all others.", "At Ni1, Ni2, Zn1, Zn2 and Zn3, a coarser mesh of k-points may change the gradient by up to a quarter, or by 0.04 × 10²¹ V/m² where it is small.", "The remaining notes are on the crystal's structure and ground state.", "Another structure of this formula, one from OQMD in space group Pmmm too but with its atoms arranged differently, lies 20 meV per atom below the crystal."]}, "run_times": {"this_property": ["Our DFT code, r²SCAN single point with electric field gradients (12 atoms, 960 k-points): 28 s on 16 vCPUs (Intel Xeon).", "Our DFT code, r²SCAN single point with electric field gradients (12 atoms, 448 k-points): 33 s on 4 vCPUs (AMD EPYC).", "Together these used 9.7 vCPU-minutes."]}}